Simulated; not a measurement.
{"formula": "Ag4Au2Sn", "space_group": "C2/m", "property": "Mössbauer parameters", "of": {"nucleus": "197Au"}, "method": {"name": "r²SCAN", "program": "dft", "known_error": "Those of linear gold(I) were 11 to 38% too small, and those of square-planar gold(III) up to 1.9 mm/s off, most of all where the measured one is near zero."}, "notes": ["Spin–orbit coupling is left out, which can move the gradients at and beside Au and Sn. In our tests it moved some heavy elements' by next to nothing, and Bi's in Bi₂Se₃ by over half."], "caution": "The crystal's structure or ground state is in some doubt; see the notes after the results.", "structure": {"cell": {"a": 6.62, "b": 7.987, "c": 5.083, "beta": 103.34}, "sites": [["Ag", "8j", 0.1003, 0.3191, 0.7782], ["Au", "4i", 0.2242, 0, 0.5964], ["Sn", "2a", 0, 0, 0]], "relaxed_in": "r²SCAN", "starting_structure": "a calculated one from the Alexandria database"}, "values": {"sites": {"Au": {"isomer_shift_mm_per_s": null, "quadrupole_splitting_mm_per_s": -1.14, "Vzz_1e21_V_per_m2": -10.5, "asymmetry": 0.36, "Vzz_axis": "at 29° to its shortest bond (to Sn)"}}}, "ground_state": {"method": "r²SCAN", "program": "dft", "energy_above_hull_meV_per_atom": 78, "magnetic_order": "none"}, "notes_on_the_results": {"notes": ["The parameters are for atoms at rest. Velocities are for the γ ray of 77.3 keV. The splitting has the sign of eQVzz, for the ground level's tabulated quadrupole moment Q of +547 mb (Stone, IAEA, INDC(NDS)-0833, 2021).", "At Au the isomer shift comes out as +1.52 mm/s.", "By Löwdin's projections in the DFT code, Au's d orbitals hold 9.77 electrons, and dxy + dx²−y² − (dxz + dyz)/2 − dz² is +0.03, with z along the axis of Vzz. These counts move charge from anions to cations, so they compare only between sites with like neighbours, and to about 0.03 electron. A positive imbalance makes Vzz more positive, but uneven p orbitals, which aren't counted, often outweigh it.", "The isomer shift is against a source in Pt, from the density at the nucleus by a straight line that is fitted to the measured shifts of 12 sites. It misses those by nearly a fifth of their range, so the shift isn't given as a value.", "The remaining notes are on the crystal's structure and ground state.", "The crystal's relaxation moved far from the starting structure."]}, "run_times": {"this_property": ["r²SCAN single point with electric field gradients (7 atoms, 3,024 k-points): 35 s on 16 vCPUs (Intel Xeon).", "r²SCAN single point with electric field gradients on a coarser k-mesh as a check (7 atoms, 1,536 k-points): 68 s on 4 vCPUs (Intel Xeon).", "r²SCAN single point (7 atoms, 672 k-points): 74 s on 4 vCPUs (Intel Xeon).", "Together these used 19 vCPU-minutes."]}}